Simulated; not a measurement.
{"subject": "AlP with O on 3.12% of the P sites (7.6×10²⁰ cm⁻³)", "series": ["Dopants on 3.12% of the P sites of AlP (7.6×10²⁰ cm⁻³)", "O on P in AlP"], "host": {"name": "AlP", "space_group": "F-43m", "conventional_vectors_ang": {"a": [5.478, 0.0, 0.0], "b": [0.0, 5.478, 0.0], "c": [0.0, 0.0, 5.478]}, "about": "Its lattice was relaxed beforehand in our DFT code, with r²SCAN.", "conduction_edge_at": "X", "valence_edge_at": "Γ"}, "cell": {"about": "One neutral dopant in a periodic cell with the undoped lattice, so the dopants form an ordered array, all of them substitutional, with no pairs, clusters or compensating defects. It doesn't show whether so much can be dissolved, or how much of it would be active in a real sample. In particular, one neutral dopant can't form a negative DX centre by taking another's electron.", "formula": "Al32P31O", "nearest_dopants_apart_ang": 11.0, "vectors_ang": [[10.957, 0.0, 0.0], [0.0, 10.957, 0.0], [0.0, 0.0, 10.957]]}, "structure": {"method": "r²SCAN in VASP 6.6.1 (our patched build), on a k-mesh of 3×3×3, through Γ, with our own optimiser. PBEsol first relaxed 6 starts with no symmetry in a cell of 64 atoms: the dopant on its site, with its neighbours moved out or in, with a bond broken in either of two ways, and shaken. r²SCAN then relaxed the lowest few there, each with the symmetry that it nearly had, and the best once more with no symmetry and a bond stretched. A form with less symmetry is taken only if it's lower by about 0.03 eV. In r²SCAN, a dopant whose valence differs from the replaced atom's began with a moment, and unless one is given lost it, or was lower without it. A hybrid's own relaxation, which wasn't run, might trap a carrier that this leaves free.", "site": "P site, beside 4 Al", "point_group": "3m", "keeps_the_site's_symmetry": false, "dopant's_move_ang": 0.66, "bonds_ang": ["Al 1.909", "Al 1.909", "Al 1.909", "Al 3.173"], "moment_bohr_magnetons": 1.0, "the_replaced_atom's_bonds_ang": ["Al 2.372", "Al 2.372", "Al 2.372", "Al 2.372"], "atoms_near_the_dopant_ang": ["O 0.000 0.000 0.000", "Al -1.457 0.872 0.872", "Al 0.872 -1.457 0.872", "Al 0.872 0.872 -1.457", "Al -1.832 -1.832 -1.832", "P -0.346 2.354 2.354", "P 2.354 -0.346 2.354", "P 2.354 2.354 -0.346", "P -0.366 2.269 -3.012", "P -0.366 -3.013 2.269", "P 2.269 -0.366 -3.012", "P 2.269 -3.013 -0.366", "P -3.013 -0.366 2.269", "P -3.013 2.269 -0.366", "Al 1.013 1.013 3.755", "Al 1.013 3.755 1.013", "Al 3.755 1.013 1.013"], "other_forms": [{"energy_over_it_eV": 0.43, "site": "P site, beside 4 Al", "point_group": "-43m", "keeps_the_site's_symmetry": true, "dopant's_move_ang": 0.0, "bonds_ang": ["Al 2.107", "Al 2.107", "Al 2.107", "Al 2.107"], "moment_bohr_magnetons": 0.74}]}, "lattice_strain": {"method": "r²SCAN in VASP 6.6.1 (our patched build): the doped cell's stress, less the undoped cell's and corrected for the plane waves' cutoff and the forces left on its atoms, over the host's stiffness. This is the strain that would free the cell, to first order, averaged over the dopant's orientations. It includes the free carriers' own effect. The bands below are at the undoped lattice, and the gap's further change is the undoped host's under this strain, in r²SCAN.", "known_error": "Against measured lattices, for 17 dopants in Si, Ge, diamond, GaAs, GaSb and two oxides, the median error in the strain over the dopants' density was 0.25 Å³, or 9%, with every sign right, which passed our check. In those oxides, Nb's in SrTiO₃ was 1% too large, and Sn's in In₂O₃ 37% too small. It has no layered host.", "mean_linear_strain_percent": -0.411, "linear_strain_over_the_dopants'_density_ang3": -5.41, "gap's_further_change_eV": -0.022}, "bands": {"method": "Each method is a self-consistent run in VASP 6.6.1 (our patched build) on the structure above, with a Gaussian smearing of 0.08 eV and no spin–orbit coupling. Our own script unfolds its orbitals by projecting them on the host's Bloch states. A doped cell's band edge is where most of the weight of the host's edge state has gone, so the dopant's own states may lie in the gap beyond it. Where the dopant splits degenerate states, an edge or valley is the mean of those that fold onto one k-point of the cell. Changes are from the same cell with no dopant, and an edge's own shift is against the mean potential at the cores of the host's atoms beyond the dopant's neighbours. A share on an atom is that of the weight within all the atoms' spheres. Carriers count as free where over half of their orbital (or 35%, if that gives a whole number of them) lies on the host's few states nearest the edge, or nearly all on its nearest dozen, and the edge itself holds some. Two filled orbitals that share one such state evenly count as one. The plane waves reach 430 eV, with the PAW files Al_GW, O_GW and P_GW. The array folds host states near the conduction edge onto each other, and the dopant's self-consistent potential mixes them. The scattering potential is the root-mean-square matrix element between those that first become nearly level, about 0.00 eV from the edge and 1.15 Å⁻¹ apart, times the cell's volume. Where a second band is nearly level at the same wavevector, the mean includes the element with it too, which may be zero by symmetry. In the Born approximation the rate of scattering between them goes as its square. It isn't a mobility, and says nothing of scattering between other states. It's left out where the dopant mixes them strongly with further levels. Levels are from the doped cell's valence edge, and their ranges are over the k-points that were run. The dopant's own are the states with over a quarter of their weight on it, within the energies that were looked at.", "known_error": "Which of a dopant's carriers are bound, and its own levels, weren't checked against measurements, and one dopant in a cell can't be a mixture of charge states. Mo on 6.25% of In₂O₃'s In sites has no free electrons here in HSE06, though measured Mo-doped films have 2 to 5×10²⁰ cm⁻³. In our tests on F in ZnO and Al in Si, a cutoff of 620 eV with finer grids moved the meta-GGAs' change of gap, Fermi level and mass by at most 1%. For Al in 54 atoms of Si, a finer k-mesh moved HSE06's by 3%, 1% and under 1%. The array's shape matters. For 147 dopants in two shapes of cell, scaled to one concentration, r²SCAN's change of gap differed by a median of 0.012 eV (28% of it), and for one in ten by over 0.04 eV, or more than its own size.", "HSE06, a screened hybrid": {"k_mesh": "2×2×2, shifted off Γ", "spin": "It was started with a moment, and the array's moments are all parallel. An edge's level is the two spins' mean.", "outcome": "It gives no free carriers.", "moment_bohr_magnetons": {"cell": 1.0, "in_the_dopant's_sphere": 0.05, "in_its_neighbours'": 0.16}, "undoped_gap_eV": 2.285, "gap_change_eV": 0.057, "conduction_edge": {"shift_eV": 0.03, "weight_kept_percent": 86, "on_the_dopant_percent": 1.4, "split_in_the_minority_spin_between": [{"shift_eV": -0.229, "weight_percent": 21}, {"shift_eV": 0.048, "weight_percent": 65}, {"shift_eV": 0.471, "weight_percent": 12}], "minority_spin_over_majority_eV": -0.097}, "valence_edge": {"shift_eV": -0.027, "weight_kept_percent": 91, "on_the_dopant_percent": 0.5, "minority_spin_over_majority_eV": 0.01}, "gap_between_the_cell's_filled_and_empty_bands_at_the_k_points_run_eV": 0.562, "impurity_bands_in_the_gap": [{"spin": "majority", "mean_eV": 1.48, "range_eV": [1.26, 1.52], "filled_percent": 100, "on_the_dopant_percent": 12, "on_its_neighbours_percent": 35, "can_hold_electrons": 1}], "energies_looked_at_eV": [-1.1, 4.6], "notes": ["The cell's own gap is narrower than that between these edges, since other states lie between them."]}, "r²SCAN, a meta-GGA": {"k_mesh": "6×6×6, shifted off Γ", "spin": "It was started with a moment, and the array's moments are all parallel. An edge's level is the two spins' mean.", "outcome": "It gives no free carriers.", "moment_bohr_magnetons": {"cell": 1.0, "in_the_dopant's_sphere": 0.06, "in_its_neighbours'": 0.17}, "undoped_gap_eV": 1.933, "gap_change_eV": 0.053, "conduction_edge": {"shift_eV": 0.029, "weight_kept_percent": 86, "on_the_dopant_percent": 1.4, "split_in_the_minority_spin_between": [{"shift_eV": -0.23, "weight_percent": 21}, {"shift_eV": 0.044, "weight_percent": 65}, {"shift_eV": 0.483, "weight_percent": 12}], "minority_spin_over_majority_eV": -0.103}, "valence_edge": {"shift_eV": -0.024, "weight_kept_percent": 91, "on_the_dopant_percent": 0.5, "minority_spin_over_majority_eV": 0.01}, "gap_between_the_cell's_filled_and_empty_bands_at_the_k_points_run_eV": 0.321, "impurity_bands_in_the_gap": [{"spin": "majority", "mean_eV": 1.34, "range_eV": [1.13, 1.41], "filled_percent": 100, "on_the_dopant_percent": 13, "on_its_neighbours_percent": 35, "can_hold_electrons": 1}], "energies_looked_at_eV": [-1.1, 3.7], "notes": ["The cell's own gap is narrower than that between these edges, since other states lie between them."]}, "TASK, a meta-GGA made for band gaps": {"k_mesh": "6×6×6, shifted off Γ", "spin": "It was started with a moment, and the array's moments are all parallel. An edge's level is the two spins' mean.", "outcome": "It gives no free carriers.", "moment_bohr_magnetons": {"cell": 1.0, "in_the_dopant's_sphere": 0.04, "in_its_neighbours'": 0.22}, "undoped_gap_eV": 2.492, "gap_change_eV": 0.062, "conduction_edge": {"shift_eV": 0.038, "weight_kept_percent": 91, "on_the_dopant_percent": 1.2, "split_in_the_majority_spin_between": [{"shift_eV": 0.006, "weight_percent": 65}, {"shift_eV": 0.227, "weight_percent": 26}], "minority_spin_over_majority_eV": -0.061}, "valence_edge": {"shift_eV": -0.024, "weight_kept_percent": 91, "on_the_dopant_percent": 0.5, "minority_spin_over_majority_eV": 0.011}, "gap_between_the_cell's_filled_and_empty_bands_at_the_k_points_run_eV": 0.768, "conduction_band_at_the_level_that_one_electron_for_each_dopant_would_reach": {"slope_over_the_undoped_band's": 0.9, "at_each_pair_of_k_points": [0.89, 0.9], "with_only_the_seven_nearest_put_down_to_the_array": 0.88, "with_the_array's_own_slowing": 0.85, "weight_kept_percent": 76, "on_the_dopant_percent": 2.7, "mostly_in_its_shell": "s", "on_the_replaced_atom_when_undoped_percent": 1.6}, "scattering_potential_for_electrons_eV_ang3": 85.0, "impurity_bands_in_the_gap": [{"spin": "majority", "mean_eV": 1.58, "range_eV": [1.43, 1.63], "filled_percent": 100, "on_the_dopant_percent": 13, "on_its_neighbours_percent": 36, "can_hold_electrons": 1}], "energies_looked_at_eV": [-1.2, 4.5], "notes": ["The cell's own gap is narrower than that between these edges, since other states lie between them."]}, "LAK, a meta-GGA made for gaps and bonding": {"k_mesh": "6×6×6, shifted off Γ", "spin": "It was started with a moment, and the array's moments are all parallel. An edge's level is the two spins' mean.", "outcome": "It gives no free carriers.", "moment_bohr_magnetons": {"cell": 1.0, "in_the_dopant's_sphere": 0.07, "in_its_neighbours'": 0.19}, "undoped_gap_eV": 2.399, "gap_change_eV": 0.042, "conduction_edge": {"shift_eV": 0.02, "weight_kept_percent": 85, "on_the_dopant_percent": 1.3, "split_in_the_minority_spin_between": [{"shift_eV": -0.248, "weight_percent": 20}, {"shift_eV": 0.044, "weight_percent": 65}, {"shift_eV": 0.443, "weight_percent": 13}], "minority_spin_over_majority_eV": -0.089}, "valence_edge": {"shift_eV": -0.022, "weight_kept_percent": 91, "on_the_dopant_percent": 0.5, "minority_spin_over_majority_eV": 0.01}, "gap_between_the_cell's_filled_and_empty_bands_at_the_k_points_run_eV": 0.633, "impurity_bands_in_the_gap": [{"spin": "majority", "mean_eV": 1.49, "range_eV": [1.32, 1.54], "filled_percent": 100, "on_the_dopant_percent": 13, "on_its_neighbours_percent": 37, "can_hold_electrons": 1}], "energies_looked_at_eV": [-1.1, 4.1], "notes": ["The cell's own gap is narrower than that between these edges, since other states lie between them."]}, "agreement": "The methods agree on the number of free carriers. At the undoped lattice the gap widens in HSE06, r²SCAN, TASK and LAK."}, "run_times": ["PBEsol relaxation of a doped cell in VASP, 6 runs (64 atoms): 215 to 361 s each on 8 vCPUs (AMD EPYC, Intel Xeon).", "r²SCAN relaxation of a doped cell in VASP, 2 runs (64 atoms): 1,361 to 2,548 s each on 32 vCPUs (AMD EPYC, Intel Xeon).", "r²SCAN relaxation of a doped cell in VASP (64 atoms): 573 s on 16 vCPUs (AMD EPYC).", "r²SCAN stress of the doped cell in VASP (64 atoms): 2,584 s on 32 vCPUs (Intel Xeon).", "r²SCAN stress of the undoped cell in VASP (64 atoms): 580 s on 32 vCPUs (AMD EPYC).", "r²SCAN bands of the doped cell in VASP (64 atoms): 1,460 s on 32 vCPUs (Intel Xeon).", "r²SCAN bands of the undoped cell in VASP (64 atoms): 429 s on 32 vCPUs (Intel Xeon).", "TASK bands of the doped cell in VASP (64 atoms): 2,159 s on 32 vCPUs (AMD EPYC).", "TASK bands of the undoped cell in VASP (64 atoms): 479 s on 32 vCPUs (AMD EPYC).", "LAK bands of the doped cell in VASP (64 atoms): 1,480 s on 32 vCPUs (AMD EPYC).", "LAK bands of the undoped cell in VASP (64 atoms): 406 s on 32 vCPUs (AMD EPYC).", "HSE06 bands of the doped cell in VASP (64 atoms): 1,752 s on 32 vCPUs (Intel Xeon).", "HSE06 bands of the undoped cell in VASP (64 atoms): 1,143 s on 32 vCPUs (Intel Xeon)."]}